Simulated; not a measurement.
{"formula": "Ga4SnS7", "space_group": "Pc", "property": "point defect", "of": {"defect": "N on S's site", "site": ["S", "2a", 0.2163, 0.2435, 0.9294]}, "method": {"name": "r²SCAN supercell at one k-point, searched from several starting structures in PBEsol, corrected for its size, and set against HSE06's band edges", "program": "VASP 6.6.1, with our DFT code for the band edges and the permittivity, and pydefect 0.10.1 for the correction", "known_error": "Twenty-four acceptors' levels were 0.26 eV from measured ones on average, and mostly too deep, and localised holes were up to 0.8 eV too deep; formation energies were 0.5 eV off for Schottky and Frenkel pairs, nearly all in halides, and a like calculation of neutral oxygen vacancies was 0.8 eV off."}, "notes": ["Charges from +1 to −1 were calculated, in a supercell of 48 atoms whose images lie 9.7 Å apart. There, at one mean-value k-point, away from Γ, VASP relaxed eleven defect structures with PBEsol, and then, with r²SCAN, the best at each charge that the defect held. A relaxation stops, often at its first step in the second functional, once it is predicted to gain under 4 meV more in the first or 8 meV in the second, and that gain is counted. One that runs out of steps may have up to 50 meV left. The size correction (after Kumagai and Oba) uses a static permittivity of 8 to 21 by axis. Of three sites it is on the one that is lowest at a charge of −1, by 0.33 and 0.69 eV in PBEsol. Its other charges were started only there, and on another site its levels may differ. Of the seven sites that S has, only three were calculated.", "The remaining notes are on the crystal's structure and ground state.", "The gap in r²SCAN is typically 20 to 30% too narrow, by our tests."], "caution": "Some of these results are doubtful; see the notes after them.", "structure": {"cell": {"a": 7.31, "b": 6.42, "c": 12.515, "beta": 106.36}, "sites": [["Ga", "2a", 0, 0.0605, 0], ["Ga", "2a", 0.2491, 0.4251, 0.508], ["Ga", "2a", 0.3703, 0.2469, 0.2424], ["Ga", "2a", 0.5044, 0.0726, 0.0022], ["Sn", "2a", 0.8489, 0.3677, 0.1984], ["S", "2a", 0.0916, 0.0642, 0.1915], ["S", "2a", 0.2163, 0.2435, 0.9294], ["S", "2a", 0.3629, 0.4198, 0.6924], ["S", "2a", 0.4771, 0.2628, 0.4367], ["S", "2a", 0.6029, 0.0608, 0.1935], ["S", "2a", 0.7325, 0.2586, 0.9565], ["S", "2a", 0.9626, 0.2702, 0.4358]], "relaxed_in": "r²SCAN", "starting_structure": "a measured one from the Crystallography Open Database"}, "values": {"host_band_gap_eV": 3.24, "stable_charges": [0, -1], "further_charges_may_be_stable": true, "transition_levels": [{"charges": "0/-1", "above_valence_band_eV": 0.78, "below_conduction_band_eV": 2.47, "kind": "hole localised at the defect"}], "formation_energy_with_fermi_level_at_valence_band_top_eV": {"0": 2.33, "-1": 3.1}, "formation_energy_with_fermi_level_in_mid_gap_eV": 1.48, "growth_for_these_energies": {"favours_the_defect": "most", "chemical_potentials_from_elements_at_0_K_eV": {"N": -1.03, "S": -1.03}, "in_equilibrium_with": ["N₂ gas at 1000 K and 1 bar", "elemental Sn", "solid GaS from the Materials Project"]}, "unpaired_electrons": {"0": 1, "-1": 0}, "capture_of_a_carrier": {"charge_before": 0, "captures": "electron", "zero_phonon_line_eV": 2.47, "relaxation_energy_eV": 0.61, "mean_phonon_energy_meV": 34, "huang_rhys_factor": 18.1, "classical_barrier_to_nonradiative_capture_eV": 1.41, "emission_peak_if_radiative_eV": 1.86, "emission_width_at_300_K_eV": 0.45}}, "ground_state": {"method": "r²SCAN", "program": "our DFT code", "energy_above_hull_meV_per_atom": 0, "magnetic_order": "none"}, "notes_on_the_results": {"notes": ["Aligned by the mean electrostatic potential, HSE06's valence-band top lies 0.30 eV below r²SCAN's, and its conduction-band bottom 0.25 eV above r²SCAN's, whose gap is 2.69 eV with the supercell's settings. These values leave out spin–orbit coupling, which hardly changes the ground state's gap. Unless it is said below, a deep level stays put while those edges move, so its depth changes by that edge's shift.", "At the level (0/−1) the hole is localised on a single N (one with 3 Ga neighbours). Its energy is taken from the orbital that it empties, in the distorted cell with that orbital filled, since r²SCAN would spread it out, and moves with the valence-band top from r²SCAN to HSE06. It isn't known whether the defect can turn positive, since no starting structure put a second hole into the first one's distortion.", "At a charge of −1, it has 3 Ga at 1.90 Å, where S had 3 Ga at 2.33 Å, and lies 0.4 Å off the site. At a charge of 0 the defect has the localised hole. 68% of its orbital is on one N, with 7% on one S nearby. The N's 3 bonds to Ga, of 1.90 Å, lengthen by 0.08 Å.", "At a charge of 0 the defect can capture an electron from the conduction-band bottom, which frees 2.47 eV. The atoms then move, by 2.6 amu^½ Å in mass-weighted distance, and give 0.61 eV to phonons, so the emission peaks at 1.86 eV. Of that relaxation, 0.18 eV is the correction for the cell's size, mostly for the ions' polarisation beyond it. The motion and its forces are only those within the cell. By the forces that set off that motion, the phonons' mean energy is 34 meV, and so the Huang–Rhys factor is 18. That makes the band 0.34 eV wide at half its height in the cold, and 0.45 eV at 300 K. The two states' parabolas cross 1.4 eV up, which is the classical barrier to capture without light. Any error in HSE06's gap passes into these energies. Stiff modes rule the phonons' mean energy, so the Huang–Rhys factor is a lower bound. In our tests in GaN, this method's emission peaks were 0.15 to 0.9 eV too low.", "These further numbers aren't settled. A state at a charge of +1 isn't counted, since this method can't put a further, loosely held hole on the same footing as the trapped first one. If it is counted, then by r²SCAN's own states, at +1, 0 and −1, without the trapped one, (+1/−1) lies 0.24 eV above the valence-band top. A carrier in a wide orbital is counted from its band edge there, and moves with it from r²SCAN to HSE06. The energy of so spread a hole depends on the cell. At its one k-point, the perfect crystal's highest filled level lies 0.14 eV below the valence-band top.", "By this method a hole also traps itself in the perfect crystal, by perhaps 0.30 eV, so no more than the rest of its depth binds it to the defect.", "N₂ is taken as no richer than at 1000 K and 1 bar, and all else is at 0 K. With the Fermi level less than 0.14 eV below the conduction-band bottom its energy is below zero, so it would form until it had pushed the Fermi level back.", "Only the nearest neighbours are listed, so longer bonds may be left out. HSE06 often makes so wide a gap too narrow, by a few tenths of an eV or, in the widest, by over 2 eV, so levels may lie further from one edge or both than is given, and one just inside the true gap may be missed. The edges' error also passes into the formation energies of charged states, and of those with a shallow or localised carrier."]}, "run_times": {"this_property": ["Our DFT code, r²SCAN single point (24 atoms, 24 k-points): 23 s on 4 vCPUs (AMD EPYC).", "Our DFT code, HSE06 single point with band energies (24 atoms, 24 k-points, bands at 2 k-points): 3.1 min on 32 vCPUs (AMD EPYC).", "Our DFT code, r²SCAN single point with band energies (24 atoms, 36 k-points, bands at 4 k-points): 13 s on 16 vCPUs (AMD EPYC).", "Our DFT code, r²SCAN DFPT Γ-point phonons, permittivity and Born charges with their ground state (24 atoms, 36 k-points, further k-points of its own for the field's response): 2.8 min on 16 vCPUs (AMD EPYC).", "pydefect, finite-size charge corrections, 19 runs: 2 to 4 s each on 4 vCPUs, summing to 46 s.", "Its runs, timed or not, include those on the perfect crystal, and any on an element, but not those behind its hull of competing phases."]}}